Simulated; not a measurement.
{"step": "Si• + H₂O → Si–OH + H", "site": "a dangling bond on Si, backed by two Si and one Ge (a centre of the Pb family)", "place": "0.9 Å into the Si₀.₅Ge₀.₅ from interface 1, strained Si₀.₅Ge₀.₅(001) under SiO₂", "stack": "SiO₂ on strained Si₀.₅Ge₀.₅(001)", "series": ["a molecule that passivates one dangling bond and frees an H atom (at H106, a dangling bond on Si, backed by two Si and one Ge (a centre of the Pb family)) in a stack of SiO₂ on strained Si₀.₅Ge₀.₅(001), by the molecule", "the step X• + H₂O → X–OH + H (X is the site's own atom), at the dangling bonds in a stack of SiO₂ on strained Si₀.₅Ge₀.₅(001)", "X• + H₂O → X–OH + H (X is the site's own atom), at the dangling bond that H106 leaves in a stack of SiO₂ on Si(001) (model 3), and in stacks of the same bonding, by the channel's share of Ge"], "model": "The clean cell has 208 atoms and is 10.9 × 10.9 Å in the plane. It repeats 18 Å of Si₀.₅Ge₀.₅ and 12 Å of amorphous SiO₂, with no vacuum. In the plane the Si₀.₅Ge₀.₅ has r²SCAN's lattice constant of Si (a = 5.444 Å). The alloy is ordered, but its atoms that bond to the film's anions are all Si, and so are those that bear H. Its band edges are those of a 16-atom cell, which in r²SCAN lay within 0.06 eV (about 10% of the gap) of the mean of six random 64-atom ones. The film is one small, fully bonded network of about 2.2 g/cm³, which stands in for the glass. The channel's atoms with one, two and three bonds to O number 2, 5 and 2 at interface 1, and 2, 5 and 0 at interface 2. The cell has the bonds of a model of SiO₂ on Si(001). That is one of 48 networks that were annealed by switching bonds under a model of springs, with six H atoms on chosen sorts of site. The learned potential PET-MAD relaxed the lowest, and r²SCAN chose among eight for a low energy, a clean gap, a small field in the channel and a usual density. The cell was aged until 47 anneals and pushes with PET-MAD proposed nothing that r²SCAN put 0.01 eV lower. r²SCAN then relaxed its atoms and its period. A real interface has many local structures, and this is only one. The disorder of so small a cell leaves a built-in field of about 0.5 V/nm in the film, in HSE06, which shifts its levels with depth.", "method": "Plane-wave PAW DFT in our DFT code, with waves that fade out about a cutoff of 510 eV and end at 561, the one k-point (¼, ¼, ¼) and 0.01 eV of Gaussian smearing. A model of springs sketched routes for this step, with its possible partners and the sides from which they meet. A learned potential followed those, and proposed 4 routes. The meta-GGA r²SCAN took a single point at each one's top, and relaxed the ends of each, with all atoms free in a fixed lattice. It ran a climbing-image nudged elastic band of five inner images on 2 of them, and the one with about the lowest top is given, with a preference for the named bonds and for low ends. The screened hybrid HSE06 then relaxed that route's ends and band again. The values in the double range-separated hybrid HISS and the long-range corrected hybrid LC-ωPBE are single points on HSE06's structures. The values in r²SCAN+rVV10 and the GGA RPBE are single points on r²SCAN's structures. The periodic images of each stage's fitted dipole are removed by this study's own model of layered dielectrics. Every functional's start, top and end were solved with a search for lower electronic states. This is one step at one site of one model, and another mechanism can be lower. The energies have no vibrations, tunnelling or temperature.", "known_errors": "Against 10 measured activation energies of H₂'s reaction with dangling bonds and of the H's loss, with zero-point terms, HSE06 was 0.35 eV off on average (16% of their size). That missed our marks, but beat predicting no change between like cases. The others' mean misses were: HISS 0.36 eV (17%), r²SCAN 0.39 eV (18%). At the Si and Ge of a channel, its barriers counted from H₂ in the gas were on average 0.33 eV too low (21%), and its energies to free an H atom 0.48 eV too high (18%). Some of the measured barriers count from H₂ dissolved in the oxide, which could move that first error by 0.1 eV (6%) either way. Those are all in Si, SiGe, SiC or SiO₂, and no other material's, passivant's or step's energy was checked. In 162 cases drawn at random, a wider search from another seed found a top over 0.1 eV lower in r²SCAN for 11, by up to 1.05 eV (65% of its barrier). In 124 cases, VASP's r²SCAN barrier on the same structures differed by 0.01 eV on average (0.9%). A site alone was relaxed once from the clean stack's structure, with no search for lower forms. ", "notes": ["In HSE06 and r²SCAN the step between the relaxed ends differs from its name, as Si100–O209 is bonded at both ends.", "In HSE06 and r²SCAN the H that is given off ends bonded to Si90, and not as a free atom.", "In HSE06 and r²SCAN an atom over 5 Å away moves by over 0.4 Å between the ends, so the energies may include a change in the stack itself.", "In r²SCAN another route's start, with the reactants placed otherwise, lies 0.06 eV under this one's, so the barrier from there is that much higher.", "In HSE06, HISS, LC-ωPBE, r²SCAN, r²SCAN+rVV10 and RPBE the start has an electron in the stack's own bands, or on atoms further from the site. Its energy then may depend on this thin cell, so no barrier or reaction energy uses it."], "conventions": "The reaction energy is the end's less the start's. Each is this route's own local minimum, with the reactants or the products side by side, and their lowest form can lie well under it. Atoms keep their numbers in the clean stack, but for added ones and the site's own H, which follow those, and z runs across the layers. Each near atom is given in one periodic image, so a bond may cross the cell's edge. An IAO charge is an atom's charge in our DFT code's intrinsic atomic orbitals.", "bonds_in_HSE06": {"broken": ["Ge82–Si90", "O209–H211"], "formed": ["Si90–H211"]}, "reverse_barrier_eV": {"HSE06": 1.15, "HISS": 1.33, "LC-ωPBE": 1.36, "r²SCAN": 1.14, "r²SCAN+rVV10": 1.12, "RPBE": 1.04}, "eV over the neutral dangling bond alone and H₂O in the gas": {"top": {"HSE06": 0.89, "HISS": 0.96, "LC-ωPBE": 1.0, "r²SCAN": 0.68, "r²SCAN+rVV10": 0.49, "RPBE": 1.26}, "end": {"HSE06": -0.26, "HISS": -0.37, "LC-ωPBE": -0.37, "r²SCAN": -0.47, "r²SCAN+rVV10": -0.64, "RPBE": 0.21}}, "paths": {"HSE06": {"distance_along_it_angstrom": [0.0, 0.83, 1.65, 2.32, 2.85, 3.4, 3.89], "uncorrected_energy_eV": [0.0, 0.06, 0.39, 0.85, 0.15, -0.24, -0.3], "lengths_angstrom": {"Ge82–Si90": [2.41, 2.42, 2.47, 2.53, 2.7, 3.02, 3.2], "Si90–H211": [3.69, 3.07, 2.56, 1.89, 1.51, 1.48, 1.47], "Si100–O209": [1.81, 1.8, 1.83, 1.74, 1.64, 1.64, 1.64], "O209–H211": [0.97, 0.97, 0.98, 1.24, 1.91, 2.46, 2.69]}}, "r²SCAN": {"distance_along_it_angstrom": [0.0, 0.83, 1.42, 2.2, 2.8, 3.53, 3.8], "uncorrected_energy_eV": [0.0, 0.07, 0.28, 0.76, -0.04, -0.38, -0.39], "lengths_angstrom": {"Ge82–Si90": [2.41, 2.42, 2.45, 2.52, 2.71, 3.12, 3.2], "Si90–H211": [3.62, 3.04, 2.66, 1.93, 1.5, 1.47, 1.47], "Si100–O209": [1.81, 1.81, 1.83, 1.76, 1.65, 1.65, 1.65], "O209–H211": [0.97, 0.97, 0.98, 1.22, 1.99, 2.62, 2.69]}}}, "hydrogen's_vibrations_in_r²SCAN": {"moving_atoms_with_all_others_held": ["H211"], "harmonic_modes_per_cm": {"start": [452, 1075, 3563], "top": ["998i", 834, 1205], "end": [550, 760, 2205]}, "zero_point_energy_to_add_eV": {"barrier": {"H": -0.189, "D": -0.134}, "reverse_barrier": {"H": -0.091, "D": -0.065}, "reaction_energy": {"H": -0.098, "D": -0.069}}}, "rates": {"about": "Estimates as (kT/h) exp(−barrier/kT), with any zero-point term above, and with no entropy or tunnelling. They are for atoms that already lie as at that end, so the supply of a reactant isn't in them. A barrier under 0.15 eV has none, nor has a path with no top between its ends, or an end that is held or that lies over a dip. The isotope ratio is from the harmonic partition functions of the modes above. An error of 0.1 eV is a factor of 18 at 125 °C, and of 6 at 400 °C.", "reverse at 125 °C": {"log10_per_second": {"HSE06": -0.5, "HISS": -2.8, "LC-ωPBE": -3.1, "r²SCAN": -0.4, "r²SCAN+rVV10": -0.1, "RPBE": 0.9}, "spread_in_decades": 4.0, "rate_over_that_with_D_for_every_moving_H": 2.4}, "reverse at 400 °C": {"log10_per_second": {"HSE06": 5.2, "HISS": 3.9, "LC-ωPBE": 3.6, "r²SCAN": 5.3, "r²SCAN+rVV10": 5.4, "RPBE": 6.0}, "spread_in_decades": 2.4, "rate_over_that_with_D_for_every_moving_H": 1.8}}, "electrons_in_HSE06": {"gap of Si₀.₅Ge₀.₅, eV": 0.74, "start": {"iao_charges": {"O209": -0.66, "H210": 0.39, "H211": 0.44, "Si100": 0.37}, "hirshfeld_spins": {"Si83": 0.03, "Si89": 0.03, "Si76": 0.02, "Si68": 0.02}}, "top": {"iao_charges": {"O209": -0.68, "H210": 0.4, "H211": 0.2, "Si100": 0.42}, "hirshfeld_spins": {"Si90": 0.18, "Ge82": 0.16, "H211": 0.13, "O209": 0.1}, "localised orbitals over the valence edge of Si₀.₅Ge₀.₅": [{"eV": 0.09, "spin": "up", "filling": 1.0, "largest_shares": {"Ge82": 0.16, "H211": 0.15, "Si90": 0.11, "Ge77": 0.08}}]}, "end": {"iao_charges": {"O209": -0.83, "H210": 0.38, "H211": -0.12, "Si100": 0.56}, "hirshfeld_spins": {"Ge82": 0.43, "Si90": 0.07}, "localised orbitals over the valence edge of Si₀.₅Ge₀.₅": [{"eV": -0.11, "spin": "up", "filling": 1.0, "largest_shares": {"Ge82": 0.3, "H211": 0.06, "Ge77": 0.05, "Ge69": 0.05}}]}}, "ends_in_HSE06": {"start": [{"atom": "O209", "bonds_angstrom": {"H211": 0.967, "H210": 1.05, "Si100": 1.807}, "bond_angles_degrees": [109.5, 117.1, 118.9]}, {"atom": "H210", "bonds_angstrom": {"O209": 1.05}}, {"atom": "H211", "bonds_angstrom": {"O209": 0.967}}, {"atom": "Si100", "bonds_angstrom": {"O209": 1.807, "Si92": 2.302, "Si105": 2.304, "Ge93": 2.381}, "bond_angles_degrees": [103.1, 104.4, 105.6, 106.7, 117.0, 118.9]}], "end": [{"atom": "O209", "bonds_angstrom": {"H210": 0.967, "Si100": 1.641}, "bond_angles_degrees": [117.6]}, {"atom": "H210", "bonds_angstrom": {"O209": 0.967}}, {"atom": "H211", "bonds_angstrom": {"Si90": 1.473}}, {"atom": "Si100", "bonds_angstrom": {"O209": 1.641, "Si105": 2.312, "Si92": 2.325, "Ge93": 2.413}, "bond_angles_degrees": [101.2, 106.6, 109.2, 111.1, 112.5, 115.9]}]}, "near_atoms_in_HSE06_angstrom": {"start": {"H211": [-0.15, -0.8, 1.47], "O209": [-0.49, -1.47, 0.85], "H210": [-1.26, -1.05, 0.27], "Si90": [-0.4, 1.88, -1.06], "O108": [-1.14, 1.48, 0.43], "O107": [-2.32, -0.42, -0.46], "Si100": [0.69, -2.55, 0.0], "Ge82": [0.74, 0.26, -2.43], "Ge93": [2.24, -1.13, -1.11], "Si97": [-2.66, 0.9, 0.48], "Si98": [0.82, 3.47, 0.1], "O203": [1.61, 2.81, 1.37], "O171": [3.4, 0.86, 1.47], "O197": [-3.1, 0.22, 1.87], "Si89": [-3.38, -1.36, -1.37], "Si92": [-0.63, -3.9, -1.31], "Si83": [-1.94, -2.57, -2.69], "Si81": [-1.81, 2.94, -2.62], "O174": [2.47, -2.16, 2.48], "Si105": [1.96, -3.5, 1.67], "O172": [1.21, -0.33, 4.01], "Si135": [2.21, -1.6, 3.99], "O192": [-2.74, -1.22, 3.99], "O200": [1.36, -4.5, 2.83], "Si99": [-1.58, 5.42, 0.15], "Ge84": [0.87, -5.2, -2.64], "Ge103": [3.54, -4.88, 0.53]}, "top, those over 0.1 Å from the start": {"H211": [0.0, 0.0, 0.0], "O209": [-0.22, -1.06, 0.6], "H210": [-1.19, -1.06, 0.42], "Si90": [-0.42, 1.68, -0.76], "O108": [-1.43, 1.74, 0.65], "O107": [-2.45, -0.25, -0.43], "Si100": [0.7, -2.42, 0.0], "Ge93": [2.3, -1.14, -1.2], "Si97": [-2.86, 0.99, 0.57], "O203": [1.62, 2.93, 1.48], "O197": [-3.36, 0.21, 1.89], "Si81": [-1.71, 2.83, -2.5], "O172": [1.18, -0.38, 4.11]}, "end, those over 0.1 Å from the start": {"H211": [0.09, 0.64, -0.59], "O209": [-0.45, -1.46, 0.99], "H210": [-1.11, -0.96, 0.49], "Si90": [-0.58, 1.95, -0.55], "O108": [-1.56, 1.88, 0.81], "O107": [-2.42, -0.11, -0.46], "Si100": [0.58, -2.42, 0.14], "Ge82": [0.91, 0.16, -2.74], "Si97": [-2.93, 1.03, 0.61], "Si98": [0.8, 3.58, 0.28], "O203": [1.63, 3.05, 1.57], "O171": [3.34, 0.99, 1.36], "O197": [-3.44, 0.18, 1.87], "Si89": [-3.34, -1.21, -1.3], "Si81": [-1.71, 2.83, -2.51], "O172": [1.17, -0.38, 4.12], "Si99": [-1.59, 5.53, 0.15]}}, "other_routes_in_r²SCAN": ["Its top lies 0.24 eV over the given one's."], "run_times": ["r²SCAN relaxation in our DFT code (208 atoms): 57 s on 16 vCPUs (AMD EPYC).", "r²SCAN single point with a search for lower states in our DFT code, 2 runs (207 to 208 atoms): 113 to 194 s each on 16 vCPUs (AMD EPYC).", "sketches of the reaction's routes from a model of springs: 5 s on 2 vCPUs (AMD EPYC).", "searches for saddles and their ends with a learned potential, and not DFT (210 atoms): 117 s on one shared H100.", "r²SCAN single point in our DFT code, 4 runs (210 atoms): 74 to 152 s each on 16 vCPUs (AMD EPYC, AMD EPYC 9R45, Intel Xeon).", "r²SCAN relaxation of a reaction's end in our DFT code, 9 runs (207 to 210 atoms): 114 to 696 s each on 16 vCPUs (AMD EPYC, AMD EPYC 9755, Intel Xeon).", "r²SCAN elastic band in our DFT code, 2 runs (210 atoms): 922 to 4,409 s each on 32 vCPUs (AMD EPYC, Intel Xeon).", "r²SCAN single point with a search for lower states in our DFT code, 3 runs (210 atoms): 13 to 17 s each on one H100.", "HSE06 relaxation in our DFT code (208 atoms): 292 s on 16 vCPUs (AMD EPYC).", "HSE06 single point with a search for lower states in our DFT code, 2 runs (207 to 208 atoms): 30 to 31 s each on one H200.", "HSE06 relaxation of a reaction's end in our DFT code, 2 runs (210 atoms): 22 to 23 s each on one H100.", "HSE06 elastic band in our DFT code (210 atoms): 206 s on one H100.", "HSE06 single point with a search for lower states in our DFT code, 3 runs (210 atoms): 37 to 50 s each on one H100.", "HSE06 relaxation of a reaction's end in our DFT code (207 atoms): 18 s on one H200.", "HISS single point with a search for lower states in our DFT code, 4 runs (208 to 210 atoms): 47 to 64 s each on one H100.", "HISS single point with a search for lower states in our DFT code (207 atoms): 57 s on one H200.", "RPBE single point with a search for lower states in our DFT code, 3 runs (210 atoms): 12 to 13 s each on one H100.", "RPBE single point with a search for lower states in our DFT code, 2 runs (207 to 208 atoms): 84 to 148 s each on 16 vCPUs (AMD EPYC, Intel Xeon).", "r²SCAN+rVV10 single point with a search for lower states in our DFT code, 3 runs (210 atoms): 13 to 18 s each on one H100.", "r²SCAN+rVV10 single point with a search for lower states in our DFT code, 2 runs (207 to 208 atoms): 103 to 170 s each on 16 vCPUs (AMD EPYC).", "LC-ωPBE single point with a search for lower states in our DFT code, 3 runs (210 atoms): 70 to 107 s each on one H100.", "LC-ωPBE single point with a search for lower states in our DFT code, 2 runs (207 to 208 atoms): 62 to 68 s each on one H200.", "r²SCAN displacements of hydrogen in our DFT code, 3 runs (210 atoms): 471 to 543 s each on 16 vCPUs (AMD EPYC 9755)."]}